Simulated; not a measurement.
{"formula": "Ga4As3N", "space_group": "P-43m", "property": "lattice thermal conductivity", "of": {"temperature_K": 300}, "method": {"name": "the phonons' Boltzmann equation with three-phonon, four-phonon and isotope scattering but none by electrons, and wave-like tunnelling between branches, on forces from r²SCAN", "program": "The DFT code, phono3py 4.13 and FourPhonon 1.3, with our own scripts for the force constants", "known_error": "In our test of r²SCAN near 300 K on 44 crystals that are bonded in three dimensions, it lay typically 13% above single crystals' measured values and 50% above polycrystals', and one in ten was off by a factor of 2. None of those was a metal or a magnet, or held hydrogen."}, "notes": ["The conductivity is the ordered model's. Scattering by disorder is left out, so the disordered alloy's may be several times lower, above all where it mixes unlike masses.", "The conductivity is a mean over directions, for the perfect lattice as it is at 0 K, whether or not that survives to this temperature.", "The force constants were fitted to the forces in 78 randomly displaced supercells, without the long-range forces of Born charges, which need a gap.", "In r²SCAN the crystal has no gap, or one of under 0.1 eV. Heat that electrons carry, which is most of a good metal's, is left out, and so is their scattering of phonons. In our test, InAs, InSb and black phosphorus, whose calculated gaps are under 0.1 eV, came within 13% of their measured conductivities. Cu, TiC and θ-TaN came within 15% of the lattice's part in published calculations that have that scattering, but W was 4 times as high. Al was about 2 to 3.5 times as high as published even without it. TiN, HfN, TaC and NbC, which were checked for their high values, were 4 to 9 times as high as published lattice parts.", "The strongest bonds set the cubic forces' share, which says little of a loosely held atom.", "The carriers' medians are weighted by the heat that each mode carries, and that of the free path needn't be the product of the other two. These medians follow whichever modes still carry the heat, so more scattering can raise them.", "Branches are counted from the lowest at each wavevector.", "The phonons' mesh has 1,331 wavevectors, and a listed mode's share of the heat is that of all its equivalent wavevectors together. The modes nearest Γ also stand for the longer waves that the mesh misses, so their shares, and those of the lowest frequencies, depend on the mesh.", "Tunnelling between branches is in the conductivity, and is left out of the shares of the heat and of the medians. Tunnelling isn't calculated again for any figure in grains, with one isotope or without four-phonon scattering.", "The grains' walls are taken to scatter every phonon.", "The heat capacity and the diffusivity too are the vibrations' alone.", "The supercells' electrons are smeared by 0.2 eV, which weakens any anomaly that comes from the Fermi surface.", "Wavevectors q are in the reciprocal axes of the conventional cell."], "caution": "The crystal's structure or ground state is in some doubt; see the notes after the results.", "structure": {"cell": {"a": 5.374}, "sites": [["Ga", "4e", 0.2226, 0.2226, 0.2226], ["As", "3c", 0, 0.5, 0.5], ["N", "1a", 0, 0, 0]], "relaxed_in": "r²SCAN", "starting_structure": "an ordered model of a disordered alloy, made by putting other elements into a structure from the Materials Project or the Crystallography Open Database and relaxing it with the learned potential PET-OMat"}, "values": {"conductivity_W_per_m_K": 21, "isotopically_pure_conductivity_W_per_m_K": 22, "conductivity_in_100_nm_grains_W_per_m_K": 9.3, "lattice_thermal_diffusivity_mm2_per_s": 11, "isochoric_heat_capacity_MJ_per_m3_K": 1.92, "heat_carriers": {"median_free_path_nm": 140, "median_speed_km_per_s": 2.5, "median_lifetime_ps": 56, "percent_of_heat_capacity_that_carries_half_the_heat": 1.2}, "frequency_below_which_heat_is_carried_cm-1": {"50%": 56, "90%": 113}, "percent_of_heat_by_frequency_cm-1": {"0 to 20": 5, "20 to 40": 24, "40 to 60": 23, "60 to 80": 21, "80 to 100": 11, "100 to 120": 8, "120 to 140": 2, "140 to 160": 1, "over 160": 5}, "percent_of_heat_by_branch": {"1": 27, "2": 25, "3": 26, "4": 1, "5": 2, "6": 3, "7 to 24": 16}, "modes_that_carry_the_most_heat": [{"branch": 3, "at": "q = (1/11, 0, 0)", "equivalent_wavevectors": 6, "frequency_cm-1": 28, "speed_km_per_s": 4.9, "lifetime_ps": 240, "percent_of_heat": 5.9}, {"branch": 3, "at": "q = (1/11, 1/11, 0)", "equivalent_wavevectors": 12, "frequency_cm-1": 43, "speed_km_per_s": 5.1, "lifetime_ps": 110, "percent_of_heat": 5.2}, {"branch": 1, "at": "q = (1/11, 1/11, 0)", "equivalent_wavevectors": 12, "frequency_cm-1": 20, "speed_km_per_s": 2.5, "lifetime_ps": 320, "percent_of_heat": 3.6}, {"branch": 3, "at": "q = (2/11, 1/11, 0)", "equivalent_wavevectors": 24, "frequency_cm-1": 64, "speed_km_per_s": 4.6, "lifetime_ps": 60, "percent_of_heat": 3.5}, {"branch": 1, "at": "q = (2/11, 1/11, 0)", "equivalent_wavevectors": 24, "frequency_cm-1": 34, "speed_km_per_s": 2.9, "lifetime_ps": 140, "percent_of_heat": 3.2}, {"branch": 1, "at": "q = (2/11, 1/11, 1/11)", "equivalent_wavevectors": 24, "frequency_cm-1": 38, "speed_km_per_s": 2.8, "lifetime_ps": 130, "percent_of_heat": 2.8}, {"branch": 3, "at": "q = (2/11, 1/11, 1/11)", "equivalent_wavevectors": 24, "frequency_cm-1": 72, "speed_km_per_s": 4.8, "lifetime_ps": 39, "percent_of_heat": 2.4}, {"branch": 1, "at": "q = (1/11, 0, 0)", "equivalent_wavevectors": 6, "frequency_cm-1": 19, "speed_km_per_s": 3.2, "lifetime_ps": 210, "percent_of_heat": 2.4}], "heat_capacity_weighted_anharmonic_linewidth_percent_of_frequency": 0.63, "cubic_forces_at_classical_thermal_displacements_percent_of_harmonic": 16, "four_phonon_percent_of_heat_carrying_phonons_scattering": 9, "tunnelling_percent_of_conductivity": 1}, "ground_state": {"method": "r²SCAN", "program": "dft", "energy_above_hull_meV_per_atom": 221, "magnetic_order": "none"}, "notes_on_the_results": {"notes": ["The conductivity would be 10% higher without four-phonon scattering, and 1% lower in the relaxation-time approximation.", "Our own correction for the longest sound waves, which phono3py's mesh samples poorly, gives 10% of the conductivity.", "A separate calculation of its harmonic spectrum, by frozen waves, found no imaginary mode at its own wavevectors.", "The remaining notes are on the crystal's structure and ground state.", "The ground state's bands, in r²SCAN, touch or overlap only slightly, and that functional can close a real gap."]}, "run_times": {"this_property": ["Drawing of randomly displaced supercells: 1 s on 4 vCPUs (Intel Xeon).", "r²SCAN single point, 82 runs: from 14 s (24 atoms, 40 k-points) to 55 s (40 atoms, 60 k-points) on 16 vCPUs (AMD EPYC), summing to 33 min.", "phono3py and FourPhonon, phonon Boltzmann transport with three-phonon scattering and randomly sampled four-phonon processes, after a fit of force constants to given forces (8 atoms, 1,331 three-phonon q-points): 72 s on 16 vCPUs (AMD EPYC).", "Together these used 9.1 vCPU-hours."]}}